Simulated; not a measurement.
{"formula": "V5Ge", "space_group": "Cmmm", "property": "Bader charges", "method": {"name": "r²SCAN, with Bader's analysis of the density", "program": "our DFT code", "known_error": "In our tests on over 100 crystals, our DFT code's and VASP's mean charges of an element differed by 0.01 e in the median, and by about 0.3 e at most, in perchlorates, where our DFT code's match a calculation with all the electrons."}, "notes": ["Sites are numbered by element in the order of the structure's list, and are given only where an element's atoms differ by 0.05 e or more.", "A Bader charge is not an oxidation state: in a salt it's usually smaller, and in an alloy it also counts how the atoms share the space.", "Our own script averages the atoms' charges, and gives any maximum of the density on a bond between two like atoms of a non-metal or metalloid to those atoms.", "Electrons between the atoms, as in an electride, count as an atom's unless the density has a maximum there."], "caution": "The crystal's structure or ground state is in some doubt; see the notes after the results.", "structure": {"cell": {"a": 4.254, "b": 8.829, "c": 4.278}, "sites": [["V", "2a", 0, 0, 0], ["V", "4i", 0, 0.3281, 0], ["V", "4j", 0, 0.1721, 0.5], ["Ge", "2c", 0.5, 0, 0.5]], "relaxed_in": "r²SCAN", "starting_structure": "a calculated one from the Alexandria database"}, "values": {"mean_charges_e": {"V": 0.25, "Ge": -1.26}, "charges_of_unlike_sites_e": {"V1": 0.25, "V2": 0.28, "V3": 0.22}, "mean_basin_volumes_Å3": {"V": 12.4, "Ge": 18.3}}, "ground_state": {"method": "r²SCAN", "program": "our DFT code", "energy_above_hull_meV_per_atom": 91, "magnetic_order": "antiferromagnetic", "kind_of_order_is_decided_in_this_method": false}, "notes_on_the_results": {"notes": ["The remaining notes are on the crystal's structure and ground state.", "Another structure of this formula, one from Alexandria in space group Cmmm too but with its atoms arranged differently, lies 43 meV per atom below the crystal.", "The magnetic order is undecided, since the lowest states are too close to rank with confidence. Only some starts reach its moments, and DFT often gives such a metal moments that the real one lacks, so this one's may not be real."]}, "run_times": {"this_property": ["Our DFT code, r²SCAN single point with Bader charges (12 atoms, 576 k-points, spin-polarised): 41 s on 16 vCPUs (AMD EPYC)."]}}